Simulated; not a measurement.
{"formula": "Ti5FeSn3", "space_group": "Pbcm", "property": "Mössbauer parameters", "of": {"nucleus": "119Sn"}, "method": {"name": "r²SCAN", "program": "dft", "known_error": "In our tests its isomer shifts missed 27 measured ones by 0.12 mm/s on average, and its splittings were typically a quarter off, and too large for tin(II)."}, "notes": ["The parameters are for atoms at rest. Velocities are for the γ ray of 23.87 keV. The splitting has the sign of eQVzz, for the excited level's tabulated quadrupole moment Q of −132 mb (Stone, IAEA, INDC(NDS)-0833, 2021). A site's number counts its element's sites in the structure's order.", "The hyperfine field rests on the calculated magnetic order, leaves out its orbital and dipolar parts, and isn't given as a value. At Sb in Pd₂MnSb it was 15% too large (Phys. Rev. C 13, OSTI 7362589).", "The isomer shift is against CaSnO₃ or SnO₂, from the density at the nucleus by a straight line that is fitted to the measured shifts of 27 sites. How well it ranks similar crystals hasn't been tested.", "Spin–orbit coupling is left out, which can move the gradients at and beside Sn. In our tests it moved some heavy elements' by next to nothing, and Bi's in Bi₂Se₃ by over half.", "The gradients are those of the magnetic state, whose order, uneven filling of the orbitals or slight distortion can give a site a gradient or an asymmetry that the structure's symmetry forbids.", "Where the asymmetry is near 1, the signs and Vzz's axis say little.", "The remaining notes are on the crystal's structure and ground state.", "r²SCAN can give a metal moments that are too large, or that the real one lacks, and can choose the wrong order."], "caution": "The crystal's structure or ground state is in some doubt; see the notes after the results.", "structure": {"cell": {"a": 14.227, "b": 8.158, "c": 5.542}, "sites": [["Ti", "4c", 0.0818, 0.25, 0], ["Ti", "4c", 0.4135, 0.25, 0], ["Ti", "4d", 0.109, 0.5983, 0.25], ["Ti", "4d", 0.2603, 0.0085, 0.25], ["Ti", "4d", 0.3715, 0.6335, 0.25], ["Fe", "4c", 0.768, 0.25, 0], ["Sn", "4d", 0.0676, 0.9341, 0.25], ["Sn", "4d", 0.2501, 0.3634, 0.25], ["Sn", "4d", 0.4511, 0.9468, 0.25]], "relaxed_in": "r²SCAN", "starting_structure": "a calculated one from the Materials Project"}, "values": {"sites": {"Sn1": {"isomer_shift_mm_per_s": 1.65, "quadrupole_splitting_mm_per_s": 0.49, "Vzz_1e21_V_per_m2": -5.92, "asymmetry": 0.17, "Vzz_axis": "at 43° to its shortest bond (to Ti)", "contact_hyperfine_field_T": null}, "Sn2": {"isomer_shift_mm_per_s": 1.69, "quadrupole_splitting_mm_per_s": 0.99, "Vzz_1e21_V_per_m2": -11.3, "asymmetry": 0.6, "Vzz_axis": "along a", "contact_hyperfine_field_T": null}, "Sn3": {"isomer_shift_mm_per_s": 1.72, "quadrupole_splitting_mm_per_s": -1.27, "Vzz_1e21_V_per_m2": 13.7, "asymmetry": 0.87, "Vzz_axis": "along c", "contact_hyperfine_field_T": null}}, "mean_isomer_shift_mm_per_s": 1.69}, "ground_state": {"method": "r²SCAN", "program": "dft", "energy_above_hull_meV_per_atom": 0, "magnetic_order": "antiferromagnetic", "kind_of_order_is_decided_in_this_method": false}, "notes_on_the_results": {"notes": ["At Sn1 the calculation gives a contact hyperfine field of size 34.9 T.", "At Sn2 the calculation gives a contact hyperfine field of size 28.5 T.", "At Sn3 the calculation gives a contact hyperfine field of size 5.7 T.", "The remaining notes are on the crystal's structure and ground state.", "The crystal's relaxation began in space group P6_3/mcm with 18 atoms in the primitive cell, and didn't keep that symmetry.", "The magnetic order is undecided, since the lowest states are too close to rank with confidence.", "Against the structure on which the magnetic orders were first compared, the lowest one's relaxation shifts atoms by up to 0.25 Å."]}, "run_times": {"this_property": ["r²SCAN single point with electric field gradients, 5 runs (72 atoms, spin-polarised): from 4.0 min to 53 min (both of those: 48 k-points) on 32 vCPUs, summing to 1.8 h.", "r²SCAN single point (72 atoms, 108 k-points, spin-polarised): 25 min on 32 vCPUs (AMD EPYC).", "Together these used 71 vCPU-hours."]}}